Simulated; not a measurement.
{"reaction": "[Zr(C₄H₄O₆)(H₂O)₆]²⁺ ⇌ [Zr(C₄H₄O₆)(OH)(H₂O)₄]⁺ + H₂O + H⁺", "what": "Loss of a proton from Zr(IV) with 1 × L-tartrate, at a net charge of +2", "ligand": {"name": "L-tartrate", "as_a_neutral_molecule": "C₄H₆O₆", "SMILES_without_its_movable_protons,_and_with_its_donors_numbered": "[O-:2]C(=[O:3])[C@H]([O-:1])[C@@H]([O-:6])C([O-:4])=[O:5]"}, "about": "An equilibrium in water at 25 °C and infinite dilution, of the sort that decides what wet etches, cleans and polishes dissolve and keep in solution. A complex here has one central atom, and is given in its lowest form found, with whatever number of bound waters that has. Ions and ligands are crossed to fill series, so many of these species would really precipitate, polymerise or react further, or form too slowly to be seen, and none of that is considered.", "series": ["Loss of a proton from M(IV) with 1 × L-tartrate, at a net charge of +2", "Loss of a proton from Zr(IV) with 1 × L, at a net charge of +2", "Loss of a proton from Zr(IV) with n × L-tartrate, at a net charge of +2", "Loss of a proton from Zr(IV) with 1 × L-tartrate, at a net charge of q"], "method": {"solvent": "There are two models of the water, both inside a continuum. The fuller one gives each solute 12 explicit outer waters, beyond any that are bound to its centre. The other has no outer waters. The continuum has no hydrogen bonds, and hydrates small or highly charged ions too weakly, so without outer waters a reaction that neutralises charge is often too favourable by many powers of ten.", "structures": "The learned potential OrbMol-v2, with a cheap continuum and corrections from DFT, searched the number of bound waters, the donors, the protons' places, the shape and the conformation. The lowest forms were then relaxed in B3LYP-D4 by PySCF, in C-PCM water with SMD's radii, with def2-SVP on H to F, def2-TZVP on heavier atoms (less the main groups' f functions), and diffuse functions on N, chalcogens and halogens. They were ranked by their free energy in ωB97M-V, the main method, less 8 kJ/mol for each bound water, which is our estimate of its gain from outer waters. The lowest was given outer waters, as were any close second and any likely form with one or two more bound waters, which may last only among outer ones. The lowest of those was then taken, by that method and the potential's vibrations, or by DFT's own where those were in doubt. It's used in every method. The model with no outer waters uses the form from which that cluster was begun, which needn't be its own lowest. Except under its clusters, a species is described below as it is with no outer waters.", "outer_waters": "The learned potential searched about 250 arrangements of the outer waters on that form, and B3LYP-D4 relaxed the whole of the likeliest cluster in which the solute keeps its protons and ligands. Its vibrations are from one-sided differences of DFT's forces, less the potential's estimate of their anharmonic error. A solute X has the chemical potential of X(H₂O)₁₂, less that of (H₂O)₁₂ at a twelfth of the liquid's concentration. One minimum so stands for the liquid's many arrangements. Bound waters may come off as it relaxes, which leaves more than 12 outer ones, and those further ones are subtracted at water's own chemical potential. The solute's conformation isn't searched again among the waters, so it may keep an inner hydrogen bond that they would really open. A free ligand, or an ion with only water's ligands, usually has the mean of two or three independent searches. Any CCSD(T) value with outer waters is ωB97M-V's, plus what CCSD(T) changes in the reaction without them, in which each proton is for this counted as H₃O⁺ less H₂O. There is none if a species has another form among the waters.", "free_energies": "All methods share the terms for nuclear motion: a rigid rotor with B3LYP-D4's unscaled harmonic vibrations, from differences of its forces, with Grimme's free-rotor entropy for modes under about 100 cm⁻¹. Small imaginary wavenumbers, which waters' nearly free turns often give, count as real. The terms include the spin's multiplicity and the symmetry number, which for a complex and its clusters is that of its donors on the nearest ideal polyhedron, halved if it's chiral and its ligand isn't. A linear complex has the whole molecule's, if that is larger. Other forms, conformers and orbital degeneracy aren't counted. Solutes are at 1 mol/L, and water is the pure liquid.", "stand_ins": "So it searched again, with a closed-shell element standing in for the centre, for the outer waters of [Zr(C₄H₄O₆)(H₂O)₆]²⁺, and for the outer waters of [Zr(C₄H₄O₆)(OH)(H₂O)₄]⁺. DFT relaxed both results with the real element, and the second was taken if it was clearly lower or a new form.", "energies": "Final energies are single points by PySCF, in the def2-TZVPD basis with density fitting, in SMD's continuum of water at 25 °C, with SMD18's radii for Br and I and at least 2 Å for each metal. Elements past Kr have def2's scalar-relativistic core potentials, and there is no other relativity, no spin–orbit coupling and no counterpoise correction. The second continuum is C-PCM, with 1.2 times the van der Waals radii (1.32 Å for H, and at least 2.4 Å for metals) and no surface tensions. The values in a vacuum are on the same structures. There most ions with two or more negative charges don't bind their last electrons, which only the basis holds in. ", "water": "With outer waters, a water molecule's chemical potential is the step from (H₂O)₁₂ to (H₂O)₁₃, by the means of about 16 searches of each. Without them, it's that of one molecule in the continuum, at 55.34 mol/L.", "protons": "With outer waters, the proton's chemical potential is calculated, as the step from (H₂O)₁₂ to H⁺(H₂O)₁₂. Without them it isn't calculated: its hydration free energy is −1112.5 kJ/mol, which Tissandier and colleagues derived from measurements (as given by Kelly, Cramer and Truhlar, J. Phys. Chem. B 111, 408).", "properties": "Charges, spins and Wiberg's bond orders are of ωB97M-V's orbitals in SMD, in intrinsic atomic orbitals that are built on the free atoms' Hartree–Fock orbitals. The frontier levels are that calculation's too, where the lowest empty one is often a diffuse state, and the dipole is about the centre of mass.", "tests": "Of 464 species that were searched again with twice the starts, 13 came out over 14 kJ/mol lower with outer waters, which is 2.5 powers of ten in a constant, and 13 as much higher. The largest fall was 25 kJ/mol. Of 925 searches of outer waters on ions that had several, 1 ended over 25 kJ/mol above their middle one, or the lower of two. Such a stray is left out, but wouldn't be noticed in a complex with a ligand, which nearly always has only one. In 189 reactions with no outer waters, ωB97M-V/def2-QZVPPD was 2.9 kJ/mol from the main method on average (4.2% of their free energies' mean size). In 189 reactions with no outer waters, ωB97M-V by Psi4 was 0.9 kJ/mol from the main method on average (1.3% of their free energies' mean size).", "runs": "The runs below include those on rival forms, whose warnings needn't apply to the forms that are used."}, "results": [{"model": "with 12 outer waters", "equation": "[Zr(C₄H₄O₆)(H₂O)₆]²⁺ ⇌ [Zr(C₄H₄O₆)(OH)(H₂O)₄]⁺ + H₂O + H⁺", "known_error": "Against 183 pKa values of complexes and oxoacids that were measured, or follow from measured constants, ωB97M-V's values with 12 outer waters were 1.6 powers of ten off on average (26% of their mean size), with a mean error of −0.3. The other methods' average misses were: PBE0-D3(BJ) 2.2, r²SCAN-D4 2.6, CCSD(T) 2.1 (on 81). Between like-charged cases that differ only in the ion or the ligand, the 1548 changes were off by 55% of their measured mean size, and 90% of the 1221 of a power of ten or more had the right sign. Within one oxidation state, the 563 changes were off by 80% of their measured mean size, and 85% of the 362 of a power of ten or more had the right sign. The check of ωB97M-V, whose marks were 2 powers of ten, 50% and 85%, was missed. For the 27 with this case's charges, the mean error was −0.4, with a standard deviation of 1.6. For the 2 with this ion, the mean error was −2.1. For the 9 with this ligand, the mean error was −1.7, with a standard deviation of 3.1.", "scatter": "Independent searches of one solute's outer waters scatter by about 6 kJ/mol, which here is a standard deviation of about 1.4 in the value.", "pKa": {"ωB97M-V": 5.6, "PBE0-D3(BJ)": 2.5, "r²SCAN-D4": 3.3}, "agreement": "The 3 methods agree in sign, and span 3.1, or 55% of ωB97M-V's value. They share the structures and the model of the water, whose errors aren't in that spread."}, {"model": "with no outer waters", "equation": "[Zr(C₄H₄O₆)(H₂O)₆]²⁺ ⇌ [Zr(C₄H₄O₆)(OH)(H₂O)₄]⁺ + H₂O + H⁺", "known_error": "Against 184 pKa values of complexes and oxoacids that were measured, or follow from measured constants, ωB97M-V's values with no outer waters were 3.7 powers of ten off on average (61% of their mean size), with a mean error of −1.6. The other methods' average misses were: PBE0-D3(BJ) 3.7, r²SCAN-D4 3.6, LC-ωPBE-D3(BJ) 3.8, CCSD(T) 4.3 (on 98). Between like-charged cases that differ only in the ion or the ligand, the 1583 changes were off by 91% of their measured mean size, and 87% of the 1256 of a power of ten or more had the right sign. Within one oxidation state, the 564 changes were off by 118% of their measured mean size, and 85% of the 363 of a power of ten or more had the right sign. The check of ωB97M-V, whose marks were 2 powers of ten, 50% and 85%, was missed. For the 27 with this case's charges, the mean error was −3.1, with a standard deviation of 2.6. For the 2 with this ion, the mean error was −3.8. For the 9 with this ligand, the mean error was −3.4, with a standard deviation of 1.5.", "pKa": {"ωB97M-V": -2.4, "PBE0-D3(BJ)": -0.7, "r²SCAN-D4": -1.1, "LC-ωPBE-D3(BJ)": -0.1}, "agreement": "The 4 methods agree in sign, and span 2.3, or 96% of ωB97M-V's value. They share the structures and the model of the water, whose errors aren't in that spread.", "in_another_continuum": {"ωB97M-V in C-PCM": -5.8}}], "free_energy's_parts_kJ_per_mol": {"ωB97M-V energy in a vacuum": 648.8, "ωB97M-V SMD solvation": 532.9, "the protons' cited hydration": -1112.5, "B3LYP-D4 nuclear motion, with spin and symmetry": -82.8, "total with no outer waters": -13.6, "ωB97M-V change to the model with outer waters": 45.9, "total with 12 outer waters": 32.2}, "species": [{"species": "[Zr(C₄H₄O₆)(H₂O)₆]²⁺", "spin": "singlet", "coordination_number": 8, "shape": "square antiprismatic", "bonds_to_the_centre": [{"donor": "alcohol O of C₄H₄O₆", "B3LYP-D4_lengths_Å": [1.998], "ωB97M-V_bond_orders": [0.85]}, {"donor": "carboxyl O of C₄H₄O₆", "B3LYP-D4_lengths_Å": [2.148], "ωB97M-V_bond_orders": [0.54]}, {"donor": "H₂O", "B3LYP-D4_lengths_Å": [2.263, 2.277, 2.291, 2.298, 2.311, 2.317], "ωB97M-V_bond_orders": [0.38, 0.36, 0.35, 0.35, 0.33, 0.32]}], "ωB97M-V_charges_e": {"Zr": 1.81, "C₄H₄O₆": -0.99, "H₂O, on average": 0.2}, "the_ligands'_movable_protons_are_on": {"alcohol O": 1, "carboxyl O": 1}, "most_positive_proton": {"on": "O", "ωB97M-V_charge_e": 0.447, "B3LYP-D4_bond_length_Å": 0.972}, "ωB97M-V_levels_eV": {"highest filled": -10.203, "lowest empty": 0.355}, "ωB97M-V_dipole_D": 26.77, "ωB97M-V_SMD_solvation_energy_kJ_per_mol": -1057.5, "B3LYP-D4_zero_point_energy_kJ_per_mol": 636.8, "symmetry_number": 1, "searched": {"relaxations by the learned potential": 264, "constitutions ranked by DFT": 32, "forms that DFT began to relax": 9}, "B3LYP-D4_harmonic_wavenumbers_cm⁻¹": "25 28 52 57 63 85 105 109 128 142 150 156 164 170 176 191 194 198 206 213 219 227 234 251 266 274 282 287 305 308 321 327 344 351 382 387 405 437 446 471 492 554 557 568 601 610 622 627 650 661 683 684 699 787 850 897 913 962 998 1083 1148 1197 1218 1249 1292 1327 1338 1354 1384 1552 1555 1568 1571 1592 1630 1694 1784 3058 3114 3294 3589 3730 3732 3735 3736 3743 3776 3788 3809 3810 3814 3814 3828", "B3LYP-D4_atoms_Å": "Zr 0.000 0.000 0.000; O -1.655 0.055 1.368; C -1.469 0.376 2.614; O -2.349 0.409 3.468; C -0.001 0.718 2.924; O 0.723 0.685 1.732; C 0.577 -0.272 3.950; O 0.434 -1.612 3.490; C 2.060 0.047 4.171; O 2.910 -0.912 3.834; O 2.442 1.111 4.615; H 0.031 1.723 3.378; H 0.060 -0.136 4.911; O 2.238 -0.571 -0.079; O -1.551 1.353 -0.974; O 0.545 -0.306 -2.204; O -1.559 -1.382 -1.013; O 0.111 -2.084 0.876; O 1.073 1.937 -0.616; H 0.064 -2.176 4.186; H 2.400 -1.688 3.515; H 2.511 -1.298 -0.664; H 2.626 -0.757 0.793; H -1.309 2.014 -1.644; H -2.204 1.769 -0.386; H 0.162 -1.033 -2.721; H 1.400 -0.075 -2.603; H -1.916 -2.087 -0.448; H -2.321 -0.938 -1.422; H 0.260 -2.040 1.858; H 0.783 -2.684 0.514; H 1.956 2.060 -0.230; H 1.150 2.177 -1.555", "its_clusters_with_outer_waters": [{"hydrogen_bonds_given_to_the_outer_waters": 11, "hydrogen_bonds_taken_from_them": 3, "ωB97M-V_charge_on_them_e": 0.72, "B3LYP-D4_bonds_to_the_centre_Å": {"alcohol O of C₄H₄O₆": [2.059], "carboxyl O of C₄H₄O₆": [2.169], "H₂O": [2.217, 2.262, 2.266, 2.285, 2.294, 2.312]}, "ωB97M-V_chemical_potential_less_that_with_no_outer_waters_kJ_per_mol": -65.6}], "the_first_cluster's_B3LYP-D4_atoms_Å": "Zr 0.000 0.000 0.000; O -1.618 -0.541 1.339; C -1.504 -0.444 2.613; O -2.402 -0.738 3.415; C -0.133 0.083 3.062; O 0.623 0.377 1.926; C 0.570 -0.951 3.960; O 0.809 -2.124 3.204; C 1.854 -0.342 4.531; O 3.004 -0.669 3.980; O 1.809 0.437 5.470; H -0.306 0.987 3.673; H -0.086 -1.160 4.819; O 2.231 -0.281 -0.242; O -1.722 1.295 -0.524; O 0.474 0.354 -2.207; O -1.343 -1.389 -1.269; O 0.404 -2.197 0.523; O 0.755 2.135 -0.090; H 0.941 -2.884 3.790; H 2.948 -1.230 3.153; H 2.513 -0.794 -1.049; H 2.696 -0.715 0.516; H -1.698 1.924 -1.302; H -2.653 0.941 -0.439; H 0.446 -0.448 -2.778; H 1.324 0.818 -2.431; H -1.909 -2.060 -0.771; H -1.961 -0.902 -1.838; H 0.554 -2.281 1.495; H 1.164 -2.680 0.114; H 1.525 2.332 0.498; H 0.839 2.688 -0.908; O 2.564 2.240 1.944; H 3.426 1.844 1.746; H 1.963 1.473 2.120; O -4.387 -1.562 1.667; H -3.771 -1.289 2.392; H -5.215 -1.830 2.093; O -1.665 3.013 -2.555; H -0.714 3.264 -2.617; H -1.871 2.584 -3.400; O -2.927 -3.121 -0.080; H -3.477 -2.634 0.581; H -2.439 -3.782 0.434; O 0.392 -2.144 -3.349; H -0.326 -2.274 -2.698; H 0.028 -2.384 -4.215; O 3.514 -1.780 1.645; H 3.282 -2.581 1.121; H 4.480 -1.709 1.601; O 2.636 -3.538 -0.257; H 2.935 -3.098 -1.086; H 2.645 -4.492 -0.425; O 2.953 -1.830 -2.347; H 2.100 -1.999 -2.805; H 3.515 -1.363 -3.003; O 4.285 -0.257 -4.239; H 4.070 -0.453 -5.165; H 5.249 -0.138 -4.222; O -4.236 0.425 -0.277; H -4.587 0.045 -1.096; H -4.339 -0.284 0.401; O 1.010 3.609 -2.363; H 1.724 3.066 -2.764; H 1.352 4.514 -2.299; O 2.804 1.601 -2.825; H 3.331 1.018 -3.419; H 3.299 1.616 -1.990"}, {"species": "[Zr(C₄H₄O₆)(OH)(H₂O)₄]⁺", "spin": "singlet", "coordination_number": 7, "shape": "distorted pentagonal bipyramidal", "opposite_each_other": ["H₂O and OH"], "bonds_to_the_centre": [{"donor": "alcohol O of C₄H₄O₆", "B3LYP-D4_lengths_Å": [2.022], "ωB97M-V_bond_orders": [0.78]}, {"donor": "carboxyl O of C₄H₄O₆", "B3LYP-D4_lengths_Å": [2.167], "ωB97M-V_bond_orders": [0.5]}, {"donor": "OH", "B3LYP-D4_lengths_Å": [1.968], "ωB97M-V_bond_orders": [0.97]}, {"donor": "H₂O", "B3LYP-D4_lengths_Å": [2.286, 2.288, 2.301, 2.341], "ωB97M-V_bond_orders": [0.34, 0.32, 0.33, 0.3]}], "ωB97M-V_charges_e": {"Zr": 1.76, "C₄H₄O₆": -1.05, "H₂O, on average": 0.17, "OH": -0.39}, "the_ligands'_movable_protons_are_on": {"alcohol O": 1, "carboxyl O": 1}, "most_positive_proton": {"on": "O", "ωB97M-V_charge_e": 0.442, "B3LYP-D4_bond_length_Å": 0.972}, "ωB97M-V_levels_eV": {"highest filled": -10.006, "lowest empty": 0.469}, "ωB97M-V_dipole_D": 25.11, "ωB97M-V_SMD_solvation_energy_kJ_per_mol": -493.9, "B3LYP-D4_zero_point_energy_kJ_per_mol": 537.1, "symmetry_number": 1, "searched": {"relaxations by the learned potential": 264, "constitutions ranked by DFT": 32, "forms that DFT began to relax": 9}, "other_forms": [{"form": "[Zr(C₄H₄O₆)(OH)(H₂O)₅]⁺", "spin": "singlet", "shape": "dodecahedral", "donors": {"carboxyl O of C₄H₄O₆": 1, "alcohol O of C₄H₄O₆": 1, "H₂O": 5, "OH": 1}, "the_ligands'_movable_protons_are_on": {"alcohol O": 1, "carboxyl O": 1}, "free_energy_above_it_with_no_outer_waters_kJ_per_mol": {"ωB97M-V": 16.6, "PBE0-D3(BJ)": 21.5, "r²SCAN-D4": 14.7, "LC-ωPBE-D3(BJ)": 20.9}}, {"form": "[Zr(C₄H₄O₆)(OH)(H₂O)₃]⁺", "spin": "singlet", "shape": "capped trigonal prismatic", "donors": {"carboxyl O of C₄H₄O₆": 2, "alcohol OH of C₄H₄O₆": 1, "H₂O": 3, "OH": 1}, "the_ligands'_movable_protons_are_on": {"alcohol O, bound to the centre": 1, "alcohol O": 1}, "free_energy_above_it_with_no_outer_waters_kJ_per_mol": {"ωB97M-V": 7.5, "PBE0-D3(BJ)": 8.7, "r²SCAN-D4": 12.2, "LC-ωPBE-D3(BJ)": 2.7}}], "B3LYP-D4_harmonic_wavenumbers_cm⁻¹": "40i 42 54 60 80 101 111 117 132 148 160 173 174 187 203 228 234 236 252 272 280 293 296 300 308 315 321 325 340 356 371 387 398 463 490 544 551 555 580 591 596 602 615 663 685 698 784 850 895 900 910 991 1102 1143 1178 1222 1264 1317 1333 1346 1377 1386 1544 1572 1574 1618 1683 1763 3052 3096 3296 3665 3685 3739 3744 3784 3788 3798 3814 3826 3831", "B3LYP-D4_atoms_Å": "Zr 0.000 0.000 0.000; O 0.203 -0.911 -1.956; C -0.854 -1.201 -2.651; O -0.846 -1.782 -3.734; C -2.156 -0.735 -1.972; O -1.827 0.039 -0.864; C -3.014 -1.953 -1.559; O -2.200 -2.897 -0.885; C -4.165 -1.426 -0.703; O -3.971 -1.558 0.608; O -5.151 -0.906 -1.187; H -2.743 -0.155 -2.706; H -3.458 -2.398 -2.462; O 2.201 -0.481 -0.388; O -1.569 0.145 1.677; O 1.166 0.118 2.027; O 0.412 1.919 -0.139; O -0.107 -2.194 0.641; H -2.687 -3.726 -0.753; H -4.742 -1.202 1.092; H 2.807 -0.582 0.364; H 2.415 -1.177 -1.032; H -2.390 -0.311 1.413; H -1.363 -0.141 2.582; H 1.188 -0.672 2.593; H 0.946 0.860 2.613; H 1.132 2.471 0.196; H -0.899 -2.583 0.183; H -0.204 -2.394 1.586", "forms_compared_with_outer_waters": {"about": "Each is from its own search, and as DFT left it. Their free energies are by ωB97M-V and the learned potential's vibrations, and are unsure by about 10 kJ/mol. ", "forms": [{"form": "[Zr(C₄H₄O₆)(OH)(H₂O)₄]⁺", "spin": "singlet", "shape": "pentagonal bipyramidal", "donors": {"carboxyl O of C₄H₄O₆": 1, "alcohol O of C₄H₄O₆": 1, "H₂O": 4, "OH": 1}, "the_ligands'_movable_protons_are_on": {"alcohol O": 1, "carboxyl O": 1}, "free_energy_kJ_per_mol": 0}, {"form": "[Zr(C₄H₄O₆)(OH)(H₂O)₅]⁺", "spin": "singlet", "shape": "square antiprismatic", "donors": {"carboxyl O of C₄H₄O₆": 1, "alcohol O of C₄H₄O₆": 1, "H₂O": 5, "OH": 1}, "the_ligands'_movable_protons_are_on": {"alcohol O": 1, "carboxyl O": 1}, "free_energy_kJ_per_mol": 17}]}, "its_clusters_with_outer_waters": [{"hydrogen_bonds_given_to_the_outer_waters": 8, "hydrogen_bonds_taken_from_them": 5, "ωB97M-V_charge_on_them_e": 0.39, "B3LYP-D4_bonds_to_the_centre_Å": {"alcohol O of C₄H₄O₆": [2.053], "carboxyl O of C₄H₄O₆": [2.192], "OH": [2.009], "H₂O": [2.216, 2.267, 2.283, 2.325]}, "ωB97M-V_chemical_potential_less_that_with_no_outer_waters_kJ_per_mol": -35.9}], "the_first_cluster's_B3LYP-D4_atoms_Å": "Zr 0.000 0.000 0.000; O 0.418 -0.621 -2.060; C -0.549 -0.880 -2.868; O -0.408 -1.373 -3.995; C -1.926 -0.520 -2.297; O -1.729 0.161 -1.096; C -2.776 -1.800 -2.084; O -2.027 -2.771 -1.389; C -4.035 -1.350 -1.342; O -3.981 -1.481 -0.027; O -4.975 -0.843 -1.933; H -2.457 0.110 -3.030; H -3.089 -2.177 -3.071; O 2.193 -0.080 -0.310; O -1.762 -0.350 1.410; O 0.873 -0.160 2.149; O 0.165 1.979 0.306; O 0.066 -2.258 0.192; H -2.524 -3.629 -1.366; H -4.665 -0.861 0.416; H 2.821 0.109 0.433; H 2.633 -0.721 -0.944; H -2.502 -0.772 0.926; H -1.712 -0.765 2.315; H 0.808 -1.078 2.508; H 0.444 0.423 2.838; H 0.910 2.376 0.782; H -0.720 -2.594 -0.315; H 0.034 -2.621 1.110; O 0.223 -2.739 2.844; H 0.690 -3.425 3.343; H -0.558 -2.477 3.376; O -1.756 -1.201 3.971; H -2.665 -0.892 4.200; H -1.181 -0.468 4.274; O -1.921 3.684 0.774; H -1.689 4.606 0.588; H -1.119 3.141 0.559; O -0.349 1.233 4.066; H -1.156 1.676 3.700; H 0.104 1.881 4.626; O 2.246 -2.028 -4.362; H 1.283 -1.822 -4.268; H 2.282 -2.918 -4.742; O -3.718 1.963 -0.496; H -3.013 1.306 -0.718; H -3.218 2.692 -0.070; O -4.070 0.214 4.514; H -4.961 -0.033 4.224; H -3.795 0.948 3.926; O 3.448 -1.770 -1.919; H 3.001 -1.905 -2.795; H 3.471 -2.649 -1.510; O -5.357 0.434 1.014; H -5.112 0.527 1.948; H -4.785 1.094 0.530; O -2.651 1.953 2.802; H -2.452 1.218 2.184; H -2.531 2.753 2.248; O 3.603 0.387 1.942; H 2.700 0.291 2.312; H 3.837 1.318 2.076; O -3.422 -5.068 -1.374; H -3.922 -5.193 -0.551; H -2.867 -5.860 -1.447"}], "run_times": ["a search by a learned potential (OrbMol-v2, with a cheap continuum), with single points and forces by B3LYP-D4 in C-PCM water in PySCF, 2 runs (35 to 36 atoms): 1,265 to 1,306 s each on 16 vCPUs (AMD EPYC, Intel Xeon).", "relaxation of the likeliest forms by B3LYP-D4 in C-PCM water, in PySCF, 2 runs (32 to 36 atoms): 1,170 to 2,082 s each on 16 vCPUs (AMD EPYC).", "a search by a learned potential (OrbMol-v2, with a cheap continuum), with single points by B3LYP-D4 in C-PCM water in PySCF (3 atoms): 18 s on 8 vCPUs (AMD EPYC).", "relaxation of the likeliest forms by B3LYP-D4 in C-PCM water, in PySCF (3 atoms): 17 s on 4 vCPUs (AMD EPYC).", "vibrations by B3LYP-D4 in C-PCM water, in PySCF (3 atoms): 5 s on 4 vCPUs (AMD EPYC).", "def2-TZVPD single points in PySCF, in four functionals in SMD water, and in ωB97M-V also in C-PCM and a vacuum (3 atoms): 11 s on 4 vCPUs (AMD EPYC).", "def2-TZVPD single points in PySCF, in four functionals in SMD water, and in ωB97M-V also in C-PCM and a vacuum, 7 runs (26 to 33 atoms): 926 to 1,675 s each on 8 vCPUs (AMD EPYC, Intel Xeon).", "def2-TZVPD single points in PySCF, in four functionals in SMD water, and in ωB97M-V also in C-PCM and a vacuum (36 atoms): 719 s on 16 vCPUs (AMD EPYC).", "vibrations by B3LYP-D4 in C-PCM water, in PySCF, 2 runs (32 to 33 atoms): 1,257 to 1,279 s each on 32 vCPUs (AMD EPYC).", "a search of outer waters by a learned potential (OrbMol-v2, with a cheap continuum), 3 runs (65 to 69 atoms): 1,483 to 2,774 s each on 32 vCPUs (AMD EPYC).", "relaxation with outer waters by B3LYP-D4 in C-PCM water, in PySCF, 6 runs (65 to 69 atoms): 1,095 to 3,320 s each on 32 vCPUs (AMD EPYC, Intel Xeon).", "a search of outer waters by a learned potential (OrbMol-v2, with a cheap continuum), with a closed-shell stand-in for the centre, 3 runs (65 to 69 atoms): 1,895 to 2,615 s each on 32 vCPUs (AMD EPYC).", "vibrations with outer waters by B3LYP-D4 in C-PCM water, in PySCF, 9 runs (65 to 69 atoms): 3,086 to 6,874 s each on 32 vCPUs (AMD EPYC, Intel Xeon).", "def2-TZVPD single points in PySCF, in three functionals in SMD water, 2 runs (68 to 69 atoms): 1,407 to 2,376 s each on 60 vCPUs (Intel Xeon).", "vibrations by B3LYP-D4 in C-PCM water, in PySCF, 2 runs (26 to 29 atoms): 1,292 to 1,960 s each on 16 vCPUs (AMD EPYC).", "def2-TZVPD single points in PySCF, in three functionals in SMD water (65 atoms): 1,737 s on 32 vCPUs (AMD EPYC)."]}